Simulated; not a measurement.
{"formula": "LiHgInF6", "space_group": "P4_2nm", "property": "electric field gradients and quadrupole couplings", "method": {"name": "r²SCAN", "program": "dft", "known_error": "These runs use's own PAW data, which differ from the ground state's."}, "notes": ["The gradients are for atoms at rest. Vzz is the tensor's principal value of largest size. A coupling is the size of eQVzz/h, for the isotope's tabulated quadrupole moment Q (Stone, IAEA, INDC(NDS)-0833, 2021). A site's number counts its element's sites in the structure's order.", "Spin–orbit coupling is left out, which can move the gradients at and beside Hg and In. In our tests it moved some heavy elements' by next to nothing, and Bi's in Bi₂Se₃ by over half.", "We haven't compared a gradient at Hg with measurement, so the known error doesn't cover it.", "The remaining notes are on the crystal's structure and ground state.", "The gap of a halide in r²SCAN is typically 25 to 35% too narrow, by our tests.", "With spin–orbit coupling a gap in r²SCAN is usually too narrow, so it needn't be nearer the real one than the gap without."], "caution": "Some of these results are doubtful; see the notes after them.", "structure": {"cell": {"a": 4.957, "c": 10.029}, "sites": [["Li", "2a", 0, 0, 0], ["Hg", "2a", 0, 0, 0.3302], ["In", "2a", 0, 0, 0.6624], ["F", "4c", 0.1798, 0.1798, 0.8291], ["F", "4c", 0.2037, 0.2037, 0.149], ["F", "4c", 0.2066, 0.2066, 0.5128]], "relaxed_in": "r²SCAN", "starting_structure": "a calculated one from the Alexandria database"}, "values": {"sites": {"Li": {"Vzz_1e21_V_per_m2": -0.035, "asymmetry": 0.29, "isotope": "7Li", "quadrupole_coupling_size_MHz": 0.034, "highest_NQR_line_MHz": 0.017}, "Hg": {"Vzz_1e21_V_per_m2": 12.4, "asymmetry": 0.25, "Vzz_axis": "at right angles to c", "isotope": "201Hg", "quadrupole_coupling_size_MHz": 116, "highest_NQR_line_MHz": 58.8}, "In": {"Vzz_1e21_V_per_m2": 4.63, "asymmetry": 0.57, "isotope": "115In", "quadrupole_coupling_size_MHz": 86.4, "highest_NQR_line_MHz": 14.0}, "F1": {"Vzz_1e21_V_per_m2": 8.19, "asymmetry": 0.8}, "F2": {"Vzz_1e21_V_per_m2": 8.21, "asymmetry": 0.86}, "F3": {"Vzz_1e21_V_per_m2": -8.44, "asymmetry": 0.45}}}, "ground_state": {"method": "r²SCAN", "program": "dft", "energy_above_hull_meV_per_atom": 40, "magnetic_order": "none"}, "notes_on_the_results": {"notes": ["Where the asymmetry is near 1, Vzz's sign and axis say little."]}, "run_times": {"this_property": ["r²SCAN single point with electric field gradients (18 atoms, 192 k-points): 44 s on 4 vCPUs (Intel Xeon)."]}}